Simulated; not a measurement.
{"formula": "Sc4MgRhCu2", "space_group": "R-3m", "property": "optical response and colour of a metal", "method": {"name": "r²SCAN", "program": "dft", "known_error": "In our tests on 21 metals, its reflectance near 633 nm missed the measured one by 4 percentage points in the median, but by 19 to 28 in copper, TiN and AuAl₂, and in an earlier test by 38 in VN."}, "notes": ["The spectrum is that of independent particles, without local fields or spin–orbit coupling. The free electrons' damping isn't calculated, but taken as 0.1 eV. The transitions between bands are smeared by 0.1 eV, and their lifetimes, which would smooth peaks and dips, are left out.", "A reflectance is a flat surface's at normal incidence, and the colour is that of its mirror reflection in daylight. They and ε are means over polarisations. The film is free-standing and has that mean ε, and the sunlight is AM1.5G. The sphere is far smaller than the wavelength, and a value for a range is a mean over photon energy.", "r²SCAN puts the filled d bands of Cu too high, so any transitions from them begin too low, in a true metal by some tenths of an eV.", "The lowest plasmon is taken as the first energy at which ε₁ rises through zero with an ε₂ under 2, or under 5 if that zero is sharp. The strongest peak of energy loss can lie far higher. Over 8 eV ε₁ often grazes zero, so the plasmon can be many eV wide, and another zero could have counted. Its energy hasn't been tested against measurement."], "structure": {"cell": {"a": 4.677, "c": 23.1}, "sites": [["Sc", "6c", 0, 0, 0.1323], ["Sc", "6c", 0, 0, 0.3849], ["Mg", "3a", 0, 0, 0], ["Rh", "3b", 0, 0, 0.5], ["Cu", "6c", 0, 0, 0.2591]], "relaxed_in": "r²SCAN", "starting_structure": "a calculated one from the Alexandria database"}, "values": {"unscreened_plasma_energy_of_free_electrons_eV": 4.08, "least_unscreened_plasma_energy_over_polarisations_eV": 3.64, "polarisation_of_plasmon_and_onset": "across c", "lowest_plasmon_eV": 12.77, "interband_onset_eV": null, "reflectance_percent": {"450 nm": 41, "550 nm": 47, "633 nm": 51, "650 nm": 51}, "permittivity_at_633_nm": {"ε1": -2.1, "ε2": 14}, "interband_ε2": {"0.5 eV": 70, "0.75 eV": 41, "1 eV": 18, "1.25 eV": 16, "1.5 eV": 14, "2 eV": 13, "3 eV": 9.3, "5 eV": 8.6}, "plasmonic_quality_−ε1/ε2_at_633_nm": 0.15, "colour_CIELAB": {"L*": 75, "a*": 1, "b*": 6, "C*": 7}, "sunlight_absorbed_by_an_opaque_piece_percent": 42, "daylight_through_a_10_nm_film_percent": 35, "width_of_hyperbolic_range_eV": 0.0, "absorption_of_a_small_sphere_in_water_um2_per_um3": {"400 to 700 nm": 22, "700 to 1350 nm": 7.8}, "mean_interband_ε2_from_800_to_2500_nm": 27}, "ground_state": {"method": "r²SCAN", "program": "dft", "energy_above_hull_meV_per_atom": 37, "magnetic_order": "none"}, "notes_on_the_results": {"notes": ["The free electrons' plasma energy is 4.08 eV (4.3 across c and 3.6 along c). The plasmon is given for light polarised across c, where the crystal conducts best. That polarisation's ε₁ first rises through zero at 2.61 eV, but with an ε₂ of 8.6 that is too damped to count as a plasmon. The lowest zero that is sharp, or has little loss, is the plasmon at 12.77 eV.", "For light polarised across c, the ε₂ of the transitions between bands is already over 1 at 0.3 eV, the lowest energy that is looked at, so no onset is given. A clear window, in which it stays under 1 just above the plasmon, is looked for only where the plasmon lies under 5 eV.", "At 633 nm, depending on the polarisation, it reflects 50% across c and 53% along c, a contrast of 2 points by the unrounded values.", "The absorption of a small sphere of it in water has no strong, clear peak between 0.5 and 5 eV, but rises to 52 μm² per μm³ by 5 eV. The sphere's plasmon needs ε₁ near −3.5 and a small ε₂.", "From 2.61 eV to 3.66 eV, ε₁ is negative for one polarisation and positive for another, and that is the widest of several such stretches. But to count as hyperbolic it has to be larger in size than ε₂ in both, and no such range is 0.05 eV wide. Within that stretch it comes nearest at 2.89 eV, where ε is 2.2 + 8.7i across c and −2.5 + 9.7i along c."]}, "run_times": {"this_property": ["r²SCAN single point with independent-particle optics (8 atoms, 500 k-points, 125 bands, k·p interpolation between the k-points): 96 s on 4 vCPUs (AMD EPYC)."]}}